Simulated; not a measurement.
{"formula": "La5Si2", "space_group": "C2/c", "property": "electric field gradients and quadrupole couplings", "method": {"name": "r²SCAN", "program": "dft", "known_error": "In our tests on 74 crystals, none a known magnet or with a U, 83 quadrupole couplings lay typically 10% from the measured ones, but small ones can be far off, and in four salts with nearly degenerate d orbitals Fe's Mössbauer splittings were mostly 1.6 to 3 times too large."}, "notes": ["The gradients are for atoms at rest. Vzz is the tensor's principal value of largest size. A coupling is the size of eQVzz/h, for the isotope's tabulated quadrupole moment Q (Stone, IAEA, INDC(NDS)-0833, 2021). A site's number counts its element's sites in the structure's order.", "The gradients are those of the magnetic state, whose order, uneven filling of the orbitals or slight distortion can give a site a gradient or an asymmetry that the structure's symmetry forbids. Where it makes a site's atoms differ, the largest is given. An NQR line leaves out the hyperfine field of that order, which would split it."], "caution": "Some of these results are doubtful; see the notes after them.", "structure": {"cell": {"a": 16.497, "b": 6.665, "c": 8.256, "beta": 97.51}, "sites": [["La", "4e", 0, 0.1115, 0.25], ["La", "8f", 0.0911, 0.3771, 0.93], ["La", "8f", 0.2236, 0.0924, 0.318], ["Si", "8f", 0.1043, 0.1913, 0.5872]], "relaxed_in": "r²SCAN", "starting_structure": "a calculated one from the Alexandria database"}, "values": {"sites": {"La1": {"Vzz_1e21_V_per_m2": -12.5, "asymmetry": 0.88, "Vzz_axis": "at 74° to its shortest bond (to Si)", "isotope": "139La", "quadrupole_coupling_size_MHz": 62.1, "highest_NQR_line_MHz": 12.2}, "La2": {"Vzz_1e21_V_per_m2": -12.7, "asymmetry": 0.36, "Vzz_axis": "at 24° to its shortest bond (to Si)", "isotope": "139La", "quadrupole_coupling_size_MHz": 63.0, "highest_NQR_line_MHz": 13.3}, "La3": {"Vzz_1e21_V_per_m2": 13.7, "asymmetry": 0.41, "Vzz_axis": "at 89° to its shortest bond (to Si)", "isotope": "139La", "quadrupole_coupling_size_MHz": 68.3, "highest_NQR_line_MHz": 14.4}, "Si": {"Vzz_1e21_V_per_m2": 1.8, "asymmetry": 0.42}}}, "ground_state": {"method": "r²SCAN", "program": "dft", "energy_above_hull_meV_per_atom": 16, "magnetic_order": "ferromagnetic", "kind_of_order_is_decided_in_this_method": false}, "notes_on_the_results": {"notes": ["At Si, a coarser mesh of k-points may change the gradient by up to a quarter, or by 0.04 × 10²¹ V/m² where it is small.", "Where the asymmetry is near 1, Vzz's sign and axis say little.", "The remaining notes are on the crystal's structure and ground state.", "The magnetic order is undecided, since a rougher run with opposed spins, which are slight within the atomic spheres, ended near or below parallel spins and wasn't followed up. DFT often gives a metal weak moments that the real one lacks, so this one's may not be real."]}, "run_times": {"this_property": ["r²SCAN single point with electric field gradients, 2 runs (14 atoms, spin-polarised): 1.8 min (216 k-points) and 2.5 min (480 k-points) on 16 vCPUs."]}}